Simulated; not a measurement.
{"material": "amorphous Ti₈₆Ta₁₄ oxide", "family": "optical oxide films and glasses", "design": {"base": "Ti", "second": "Ta", "second_percent": 14, "third": null, "third_percent": 0, "fourth": null, "fourth_percent": 0}, "nominal_atomic_percent": {"O": 67.43, "Ta": 4.56, "Ti": 28.01}, "method": "The learned potential PET-MAD-S 1.6 cooled 6 melts of about 99 atoms (starting temperature 2800 to 3400 K) at 61 to 75 K/ps, with its pressure corrected to DFT's, to 45% of their starting temperature, and then to 300 K in a few ps. r²SCAN+rVV10 then relaxed each glass's atoms and volume at 0 K. Springs kept the hot anions from pairing. So fast a quench leaves more disorder than a real glass has, and the composition may really crystallise or unmix. VASP then calculated the cells in r²SCAN+rVV10 at one k-point, without spin. A cell counts as relaxed if no force is over 0.15 eV/Å. A learned potential proposes how the ions follow a strain or a field, and directions in which it slides are pinned. That can leave one cell's modulus a fifth too high. The moduli are Voigt's averages, an upper bound. Neighbours are counted within 1.32 times the cation's usual distance to its three nearest anions, and their means are over the cations. The mean bond length averages each kind of bond's median. The formation energy is from the elements' crystals and molecules, whose runs had their own cutoff and k-meshes, with no correction. The electrons' responses are plain r²SCAN's. The spectrum is of independent electrons on a finer mesh, with the empty bands raised by HSE06's shift. Tauc's line is fitted where α is 30,000 to 200,000 per cm, and no gap is given where it ends well below the cells' lowest transitions. The index is at 633 nm, from ε∞ in a finite field, with that spectrum's dispersion.", "check_against_measurements": {"summary": "Against measurements on dense films and bulk glasses of oxides and oxynitrides, this method's mean error, and its root-mean-square error in a change, were: density 1% low and 5% (45 cases); Young's modulus 18% low and 21% (29 cases); index 1% high and 3% (34 cases); dielectric constant κ 3% low and 37% (76 cases); Tauc gap 13% low and 23% (31 cases, and 1 with no value). Over amorphous materials of all sorts, they were 1% high and 2% for 50 bond lengths, and 1% high and 13% for 53 coordination numbers. No formation energy or thermal conductivity was compared.", "properties": {"density": {"bar": "met", "least_change_taken_as_resolved": "12%"}, "Young's modulus": {"bar": "missed, with an error in a change of 21% (23% among films), against a bar of 11% and 64% for predicting no change", "least_change_taken_as_resolved": "26%"}, "refractive index": {"bar": "missed, with an error in a change of 4.1% among films, against a bar of 3.5% and 19% for predicting no change", "least_change_taken_as_resolved": "7%"}, "dielectric constant κ": {"bar": "missed, with an error in a change of 37% (45% among films), against a bar of 15% and 90% for predicting no change", "least_change_taken_as_resolved": "57%"}, "Tauc gap": {"bar": "missed, with an error in a change of 23%, against a bar of 9% and 39% for predicting no change", "least_change_taken_as_resolved": "26%"}, "mean bond length": {"bar": "missed, with an error in a change of 2.7% among films, against a bar of 2% and 22% for predicting no change", "least_change_taken_as_resolved": "4%"}, "mean coordination number": {"bar": "missed, with an error in a change of 13% (15% among films), against a bar of 10% and 69% for predicting no change", "least_change_taken_as_resolved": "17%"}}}, "density_g_per_cm3": {"mean": 4.623, "standard_error": 0.06, "cells": 6}, "youngs_modulus_gpa": {"mean": 124.727, "standard_error": 5.06, "cells": 6}, "refractive_index": {"mean": 2.389, "standard_error": 0.011, "cells": 4}, "static_dielectric_constant": {"mean": 28.33, "standard_error": 1.28, "cells": 4}, "tauc_gap_ev": {"mean": 4.071, "standard_error": 0.04, "cells": 4}, "mean_coordination": {"mean": 5.653, "standard_error": 0.051, "cells": 6}, "mean_bond_length_angstrom": {"mean": 1.942, "standard_error": 0.009, "cells": 6}, "formation_energy_ev_per_atom": {"mean": -3.246, "standard_error": 0.006, "cells": 6}, "reuss_lower_bound_on_youngs_modulus_gpa": 119.507, "neighbours": {"O": {"Ta": {"number": 0.388, "median_distance_angstrom": 1.978}, "Ti": {"number": 2.346, "median_distance_angstrom": 1.936}}, "Ta": {"O": {"number": 5.962, "median_distance_angstrom": 1.978}}, "Ti": {"O": {"number": 5.605, "median_distance_angstrom": 1.936}}}, "spectrum": {"note": "Near and below the gap it includes the defect states that so fast a quench leaves.", "photon_energy_ev": [3.1, 3.6, 4.1, 4.6, 5.1, 5.6, 6.1, 6.6, 7.1], "epsilon_2": [0.0, 0.0, 0.052, 1.513, 4.98, 7.069, 7.291, 6.719, 6.287]}, "notes_on_the_results": {"remarks": ["HSE06's highest filled and lowest empty levels at Γ, which may be a defect's, lie 3.96, 4.23, 4.22, 4.10 eV apart in the cells. It puts the six levels on each side of the gap 1.19 eV further apart, on average, than r²SCAN does.", "Tauc's line is fitted to the cells' mean r²SCAN spectrum of independent electrons, raised by that much, where α is 30,000 to 200,000 cm⁻¹. α first reaches 10,000 cm⁻¹ at 4.20 eV and 100,000 cm⁻¹ at 4.60 eV.", "The cells' own indices are 2.379, 2.389, 2.370, 2.419, and those cells' mean density is 4.667 g/cm³."]}, "run_times": ["melt and quench on the learned potential PET-MAD-S 1.6 (with VASP's single points, to correct its pressure), 6 runs (98 to 102 atoms): 5,553 to 7,510 s each on 4 vCPUs (AMD EPYC).", "r²SCAN+rVV10 relaxation in VASP, 6 runs (98 to 102 atoms): 396 to 2,105 s each on 16 vCPUs (AMD EPYC, Intel Xeon).", "r²SCAN response to a field in VASP, 4 runs (98 to 102 atoms): 1,494 to 2,271 s each on 16 vCPUs (AMD EPYC).", "r²SCAN+rVV10 force constants in VASP, 4 runs (98 to 102 atoms): 1,057 to 3,202 s each on 16 vCPUs (AMD EPYC, Intel Xeon).", "r²SCAN+rVV10 elastic constants in VASP, 6 runs (98 to 102 atoms): 1,359 to 3,155 s each on 16 vCPUs (AMD EPYC, Intel Xeon).", "HSE06 levels in VASP, 4 runs (98 to 102 atoms): 183 to 403 s each on 16 vCPUs (AMD EPYC, Intel Xeon).", "r²SCAN optical spectrum in VASP, 4 runs (98 to 102 atoms): 613 to 1,043 s each on 16 vCPUs (AMD EPYC, Intel Xeon)."]}